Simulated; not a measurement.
{"formula": "YAgSe2", "space_group": "P2_12_12_1", "property": "phonon spectrum", "method": {"name": "harmonic phonons by finite displacements in r²SCAN", "program": "The DFT code for the forces and phonopy 4.13 for the interpolation, with our own scripts for the force constants and sums", "known_error": "In our tests of r²SCAN on insulators without moments, the highest optical frequency at Γ, without any longitudinal shift, was typically 1.3% from the measured one (91 crystals) and the entropy at 298 K 1.2% (62), with nine in ten within about 6 and 4%, but one soft polar mode was 30% too low."}, "notes": ["The force constants are from frozen waves at 8 distinct wavevectors, on a superlattice that is at least 8 Å across.", "The LO–TO splitting is from Born charges and ε∞ found by perturbation theory with r²SCAN.", "The optical frequencies at Γ are without the shift of the longitudinal modes.", "On a superlattice under 10 Å across the displacements may be off by 5% or more, since it has few of the long waves on which they rest.", "The sums over the modes are given whether or not the crystal survives to each temperature, and leave out anharmonicity and thermal expansion.", "An instability between the calculated wavevectors could be missed, as could a weak one to a uniform strain.", "The Debye temperature is that of a Debye spectrum with the same mean frequency, and can lie far from the usual one, which rests on the sound waves.", "The dispersion's lines are in the reciprocal axes of the conventional cell, and run from Γ up to the wave that doubles the primitive cell. A point with * is interpolated, which is least sure for the lowest branches, and can make a real mode imaginary. At ζ = 0 the longitudinal modes have their shift for that direction. On a superlattice under 10 Å across, a low mode with * can be off by half or more, as one was in our test of HfVGe.", "Wavevectors q are in the reciprocal axes of the conventional cell.", "The remaining notes are on the crystal's structure and ground state.", "A real form can lie above another if it is made at high pressure or temperature. DFT can also misrank two forms, as r²SCAN puts rutile above anatase, and hcp Co above bcc.", "r²SCAN puts Cu's and Ag's filled d levels too high, so such a compound's gap is typically 0.6 to 1.1 eV too narrow, and can close."], "structure": {"cell": {"a": 4.243, "b": 6.821, "c": 13.787}, "sites": [["Ag", "4a", 0.005, 0.2051, 0.3743], ["Y", "4a", 0.2302, 0.7055, 0.3725], ["Se", "4a", 0.2305, 0.5905, 0.7262], ["Se", "4a", 0.2349, 0.991, 0.5258]], "relaxed_in": "r²SCAN", "starting_structure": "a calculated one from the Materials Project"}, "values": {"has_imaginary_modes": false, "highest_frequency_cm-1": 229, "optical_frequencies_at_gamma_cm-1": [28, 33, 42, 43, 52, 53, 53, 54, 60, 65, 66, 74, 78, 81, 82, 86, 102, 104, 108, 119, 121, 123, 125, 134, 134, 136, 144, 147, 149, 152, 154, 156, 157, 161, 161, 167, 169, 179, 181, 183, 186, 191, 196, 211, 226], "highest_longitudinal_frequency_at_gamma_cm-1": 229, "frequencies_at_zone_boundary_cm-1": {"q = (0, 0, 1/2)": [23, 23, 25, 25, 34, 34, 46, 46, 55, 55, 56, 56, 64, 64, 74, 74, 81, 81, 90, 90, 103, 103, 126, 126, 128, 128, 135, 135, 139, 139, 150, 150, 155, 155, 158, 158, 161, 161, 174, 174, 181, 181, 183, 183, 205, 205, 228, 228], "q = (1/2, 0, 0)": [29, 29, 44, 44, 50, 50, 57, 57, 64, 64, 71, 71, 76, 76, 80, 80, 95, 95, 107, 107, 127, 127, 130, 130, 133, 133, 139, 139, 141, 141, 146, 146, 152, 152, 159, 159, 164, 164, 170, 170, 176, 176, 184, 184, 191, 191, 200, 200], "q = (1/2, 0, 1/2)": [29, 29, 44, 44, 50, 50, 55, 55, 64, 64, 70, 70, 79, 79, 82, 82, 97, 97, 98, 98, 129, 129, 133, 133, 134, 134, 137, 137, 138, 138, 146, 146, 155, 155, 160, 160, 165, 165, 167, 167, 177, 177, 182, 182, 192, 192, 200, 200], "q = (1/2, 1/2, 0)": [31, 31, 34, 34, 51, 51, 57, 57, 62, 62, 63, 63, 77, 77, 81, 81, 88, 88, 106, 106, 125, 125, 126, 126, 133, 133, 134, 134, 142, 142, 144, 144, 156, 156, 159, 159, 165, 165, 170, 170, 178, 178, 184, 184, 195, 195, 196, 196], "q = (0, 1/2, 1/2)": [32, 32, 37, 37, 40, 40, 47, 47, 53, 53, 56, 56, 67, 67, 72, 72, 95, 95, 99, 99, 105, 105, 125, 125, 128, 128, 137, 137, 140, 140, 142, 142, 153, 153, 154, 154, 166, 166, 170, 170, 177, 177, 185, 185, 201, 201, 215, 215], "q = (1/2, 1/2, 1/2)": [33, 33, 33, 33, 52, 52, 52, 52, 65, 65, 65, 65, 78, 78, 78, 78, 99, 99, 99, 99, 124, 124, 124, 124, 132, 132, 132, 132, 143, 143, 143, 143, 159, 159, 159, 159, 168, 168, 168, 168, 180, 180, 180, 180, 196, 196, 196, 196], "q = (0, 1/2, 0)": [36, 36, 38, 38, 39, 39, 48, 48, 50, 50, 58, 58, 65, 65, 78, 78, 86, 86, 91, 91, 114, 114, 128, 128, 130, 130, 132, 132, 138, 138, 148, 148, 153, 153, 155, 155, 164, 164, 167, 167, 174, 174, 194, 194, 197, 197, 216, 216]}, "dispersion_cm-1": {"(ζ, 0, 0)": {"ζ = 0": [0, 0, 0, 28, 33, 42, 43, 53, 53, 53, 54, 60, 65, 66, 74, 78, 81, 82, 86, 102, 104, 108, 119, 122, 123, 125, 134, 135, 136, 144, 149, 152, 153, 156, 157, 161, 161, 166, 169, 179, 181, 183, 186, 191, 196, 211, 218, 229], "ζ = 1/4*": [29, 30, 33, 39, 44, 45, 48, 52, 54, 60, 70, 72, 74, 75, 84, 85, 88, 91, 101, 105, 108, 114, 121, 122, 124, 125, 136, 137, 139, 143, 146, 148, 150, 156, 163, 164, 166, 170, 172, 175, 176, 181, 181, 181, 189, 202, 207, 217], "ζ = 1/2": [29, 29, 44, 44, 50, 50, 57, 57, 64, 64, 71, 71, 76, 76, 80, 80, 95, 95, 107, 107, 127, 127, 130, 130, 133, 133, 139, 139, 141, 141, 146, 146, 152, 152, 159, 159, 164, 164, 170, 170, 176, 176, 184, 184, 191, 191, 200, 200]}, "(0, ζ, 0)": {"ζ = 0": [0, 0, 0, 28, 34, 42, 43, 52, 53, 53, 54, 60, 65, 66, 74, 78, 82, 83, 86, 102, 104, 108, 119, 121, 124, 125, 134, 134, 136, 144, 147, 149, 152, 154, 157, 158, 161, 166, 167, 169, 179, 183, 186, 191, 196, 211, 226, 228], "ζ = 1/4*": [22, 25, 31, 35, 39, 41, 47, 50, 51, 52, 56, 59, 62, 62, 75, 76, 80, 84, 95, 101, 104, 116, 120, 124, 127, 128, 132, 133, 140, 144, 145, 150, 150, 153, 156, 157, 162, 164, 169, 171, 171, 181, 185, 195, 201, 205, 215, 225], "ζ = 1/2": [36, 36, 38, 38, 39, 39, 48, 48, 50, 50, 58, 58, 65, 65, 78, 78, 86, 86, 91, 91, 114, 114, 128, 128, 130, 130, 132, 132, 138, 138, 148, 148, 153, 153, 155, 155, 164, 164, 167, 167, 174, 174, 194, 194, 197, 197, 216, 216]}, "(0, 0, ζ)": {"ζ = 0": [0, 0, 0, 28, 33, 42, 43, 52, 53, 54, 54, 60, 65, 66, 74, 78, 81, 82, 86, 102, 104, 108, 119, 121, 123, 125, 134, 136, 136, 147, 149, 152, 154, 156, 157, 157, 161, 161, 167, 179, 181, 183, 184, 191, 191, 211, 226, 229], "ζ = 1/4*": [13, 13, 24, 27, 33, 36, 41, 52, 52, 54, 57, 62, 62, 67, 71, 78, 81, 83, 90, 90, 101, 112, 122, 122, 125, 126, 134, 136, 136, 146, 148, 151, 153, 156, 157, 158, 161, 161, 168, 179, 180, 181, 183, 186, 199, 209, 227, 229], "ζ = 1/2": [23, 23, 25, 25, 34, 34, 46, 46, 55, 55, 56, 56, 64, 64, 74, 74, 81, 81, 90, 90, 103, 103, 126, 126, 128, 128, 135, 135, 139, 139, 150, 150, 155, 155, 158, 158, 161, 161, 174, 174, 181, 181, 183, 183, 205, 205, 228, 228]}}, "density_of_states": {"bin_width_cm-1": 20, "percent_of_modes": [0, 8, 12, 11, 8, 7, 14, 14, 14, 9, 4, 1]}, "mean_frequency_cm-1": 118, "mean_frequency_by_element_cm-1": {"Ag": 67, "Y": 133, "Se": 136}, "debye_temperature_of_the_mean_frequency_K": 227, "widest_gap_cm-1": 0, "zero_point_energy_meV_per_atom": 22.0, "vibrational_free_energy_meV_per_atom": {"50 K": 21, "100 K": 14, "200 K": -13, "298 K": -52, "600 K": -216, "1000 K": -492}, "vibrational_entropy_J_per_K_mol_atoms": {"50 K": 7.5, "100 K": 18.2, "200 K": 33.2, "298 K": 42.7, "600 K": 59.8, "1000 K": 72.5}, "isochoric_heat_capacity_J_per_K_mol_atoms": {"50 K": 11.4, "100 K": 19.3, "200 K": 23.3, "298 K": 24.2, "600 K": 24.7, "1000 K": 24.9}, "isochoric_specific_heat_at_298_K_J_per_g_K": 0.272, "mean_on_site_force_constant_N_per_m": {"Ag": 36, "Y": 106, "Se": 96}, "rms_displacement_along_one_axis_at_298_K_Å": {"Ag": 0.17, "Y": 0.102, "Se": 0.105}, "rms_displacement_along_one_axis_at_0_K_Å": {"Ag": 0.054, "Y": 0.042, "Se": 0.044}, "rms_displacement_by_axis_at_298_K_Å": {"Ag": {"a": 0.219, "b": 0.136, "c": 0.143}, "Y": {"a": 0.098, "b": 0.108, "c": 0.1}, "Se": {"a": 0.104, "b": 0.105, "c": 0.104}}}, "ground_state": {"method": "r²SCAN", "program": "dft", "energy_above_hull_meV_per_atom": 10, "magnetic_order": "none"}, "notes_on_the_results": {"notes": ["The zone's boundary is listed only where a wave doubles the cell. The softest mode there has 54% of its kinetic energy on Ag, 31% on Se and 15% on Y. Ag moves furthest.", "The spectrum has no gap wider than 6 cm⁻¹.", "The remaining notes are on the crystal's structure and ground state.", "The crystal lies 10 meV per atom above another structure of this formula, one built by analogy with a form of YAgTe₂, in space group P-42_1m."]}, "run_times": {"this_property": ["r²SCAN single point (16 atoms, 64 k-points): 44 s on 4 vCPUs (AMD EPYC).", "r²SCAN single point, 108 runs: from 19 s (16 atoms, 64 k-points) to 81 s (32 atoms, 32 k-points) on 16 vCPUs (AMD EPYC), summing to 77 min.", "r²SCAN DFPT permittivity and Born charges with their ground state (16 atoms, 48 k-points, further k-points of its own for the field's response): 81 s on 16 vCPUs (AMD EPYC).", "phonopy, phonon spectrum and thermal properties from given force constants (16 atoms): 4 s on 4 vCPUs (AMD EPYC).", "phonopy, phonon density of states from given force constants (16 atoms): 2 s on 4 vCPUs (AMD EPYC).", "phonopy, phonon dispersion from given force constants (16 atoms): 2 s on 4 vCPUs (AMD EPYC).", "Together these used 21 vCPU-hours."]}}